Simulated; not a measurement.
{"formula": "RbCl4F", "space_group": "C2/c", "property": "refractive index and optical absorption", "method": {"name": "r²SCAN+rVV10 by independent particles, moved to HSE06's gap, without excitons, local fields, phonons or spin–orbit coupling", "program": "dft", "known_error": "In our tests on 54 crystals with direct gaps over 1.2 eV, it missed the refractive index measured below the gap by 3% on average, while Abbe numbers were about a quarter too high, and absorption near the edge was often only half the measured."}, "notes": ["Local fields, which are strong in a molecule or a molecular ion, would lower the index most along its bonds, and can halve the birefringence.", "The onsets share the error of HSE06's gap. In our tests on 150 semiconductors to which it gave 1 to 4 eV, HSE06 missed the measured gap by 0.3 eV on average, and was up to about 1 eV too narrow in ionic ones.", "Coordinates of k are in the reciprocal axes of the conventional cell.", "The remaining notes are on the crystal's structure and ground state.", "The gap of a halide in r²SCAN+rVV10 is typically 25 to 35% too narrow, by our tests."], "caution": "The crystal's structure or ground state is in some doubt; see the notes after the results.", "values": {"refractive_index_at_long_wavelengths": 1.8, "electronic_permittivity": 3.22, "refractive_index_at_589_nm": 1.85, "refractive_index_at_589_nm_by_polarisation": {"at 33° from c": 1.51, "along b": 1.96, "at 39° from a": 2.04}, "birefringence_at_long_wavelengths": 0.46, "birefringence_at_589_nm": 0.531, "abbe_number": 19, "onset_of_direct_absorption_at_1_per_μm_eV": 3.88, "onset_above_band_gap_eV": 0.23, "onset_of_direct_absorption_at_10_per_μm_eV": 4.43, "direct_absorption_at_589_nm_per_μm": 0, "efficiency_of_an_ideal_solar_cell_0.5_μm_thick_by_direct_absorption_percent": 0.1}, "structure": {"cell": {"a": 4.893, "b": 11.74, "c": 11.044, "beta": 95.6}, "sites": [["Rb", "4e", 0, 0.1826, 0.25], ["Cl", "8f", 0.023, 0.1837, 0.9339], ["Cl", "8f", 0.2413, 0.0594, 0.6447], ["F", "4e", 0, 0.5677, 0.25]], "relaxed_in": "r²SCAN+rVV10", "starting_structure": "a calculated one from the Alexandria database"}, "ground_state": {"method": "r²SCAN+rVV10", "program": "dft", "energy_above_hull_meV_per_atom": 36, "magnetic_order": "none"}, "notes_on_the_results": {"notes": ["Every transition is moved up by 1.18 eV, which makes the least direct gap 3.85 eV, as in HSE06. The band gap in HSE06 is 3.66 eV, and without phonons nothing is absorbed between the two.", "The transition across r²SCAN+rVV10's least direct gap, at a point near k = (0.4, 0.98, −0.13), is weak: its Kane energy 2|p|²/m is 0.01 eV, as a mean over polarisations. The first transition at that point whose mean Kane energy is 1 eV or more lies 1.39 eV higher.", "Some polarisation reaches 1 per μm at 3.86 eV, and at 5.38 eV all of them do, a spread of 1.51 eV. The first polarisation lies along b and the last at 33° from c, 90° apart.", "Up to 11 eV, the mean ε₂, smoothed by 0.1 eV, has 5 peaks, of which the lowest in energy and the most prominent are 1.9 at 4.7 eV, 9.9 at 5.5 eV, 2.4 at 7.0 eV and 2.4 at 8.8 eV.", "The remaining notes are on the crystal's structure and ground state.", "The crystal's relaxation began in space group P-1 with 12 atoms in the primitive cell, and ended within 0.03 Å of the higher symmetry of space group C2/c.", "The crystal's strongest bonds, judged by their lengths, formed layers before its relaxation, and now form a three-dimensional network."]}, "run_times": {"this_property": ["HSE06 single point with band energies (12 atoms, 32 k-points, bands at 7 k-points): 21 s on 16 vCPUs (AMD EPYC).", "r²SCAN+rVV10 single point with independent-particle optics (12 atoms, 60 k-points, 30-point k-mesh for the optics, 102 bands, k·p interpolation between the k-points): 14 s on 16 vCPUs (AMD EPYC).", "r²SCAN+rVV10 single point with independent-particle optics (12 atoms, 60 k-points, 1 k-point for the optics, 26 empty bands): 12 s on 16 vCPUs (AMD EPYC).", "Together these used 13 vCPU-minutes."]}}